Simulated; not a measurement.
{"formula": "La4Pd3Ga", "space_group": "Pmm2", "property": "surface energy and work function", "of": {"face": "(0 0 1)", "terminations": ["La, with Ga at 0.73 Å beneath it as cut", "La, with Pd at 0.53 Å, Pd at 2.46 Å, La at 2.96 Å and La at 5.53 Å beneath it as cut"]}, "method": {"name": "r²SCAN on a slab", "program": "dft", "known_error": "In our r²SCAN tests, work functions were 0.2 eV too low on average and up to 0.7 (37 faces of 16 crystals), and five elements' mean surface energies within 21% of measurement; compounds' are untested."}, "notes": ["The surface stress is rough: in our test on one face of a metal, it went from 0.8 to 1.9 N/m with the mesh and the thickness.", "The cut breaks 21.6 La–La (4.03 Å), 5.4 La–Ga (3.36 Å) and 5.4 La–Pd (3.15 Å) bonds per nm², for the two new faces together.", "The slab's two sides differ, so its energy and stress are their means, and any pair of numbers is in the order of the terminations.", "The slab is bare and stoichiometric. A learned potential (PET-OMat) chose its cut and starting positions, from which r²SCAN relaxed it, with its middle held. A reconstruction may have been missed, and no other thickness was tried."], "structure": {"cell": {"a": 4.011, "b": 4.617, "c": 11.354}, "sites": [["La", "1a", 0, 0, 0], ["La", "1b", 0, 0.5, 0.2822], ["La", "1c", 0.5, 0, 0.5081], ["La", "1d", 0.5, 0.5, 0.7692], ["Pd", "1a", 0, 0, 0.7223], ["Pd", "1b", 0, 0.5, 0.553], ["Pd", "1c", 0.5, 0, 0.2163], ["Ga", "1d", 0.5, 0.5, 0.0647]], "relaxed_in": "r²SCAN", "starting_structure": "a calculated one from the Alexandria database", "slab": {"atoms": 8, "thickness_A": 11.4, "surface_cell": {"a": 4.01, "b": 4.62, "gamma": 90.0}}}, "values": {"mean_surface_energy_J_per_m2": 0.68, "work_function_eV": [2.7, 2.53], "mean_tensile_surface_stress_averaged_over_directions_N_per_m": 1.0, "outer_atoms_move_out_from_slab_middle_A": [{"La": -0.07}, {"La": -0.05}]}, "ground_state": {"method": "r²SCAN", "program": "dft", "energy_above_hull_meV_per_atom": 26, "magnetic_order": "none"}, "notes_on_the_results": {"notes": ["Another cut of this face gives 0.7 J/m², as the mean of its two sides."]}, "run_times": {"this_property": ["The learned potential PET-OMat, first guess at the structure, which DFT may not use (8 atoms): 7 s on 4 vCPUs (Intel Xeon).", "The learned potential PET-OMat, screening and relaxations of candidate slabs, 3 runs (at most 112 atoms): from 26 s (1 face) to 2.8 min (13 faces) on 16 vCPUs, summing to 4.2 min.", "r²SCAN relaxation in a fixed cell, 5 runs (cell with vacuum): from 17 s (8 atoms, 72 k-points, 4 steps) to 2.6 min (24 atoms, 36 k-points, 5 steps) on 16 vCPUs, summing to 5.6 min.", "r²SCAN single point, 2 runs (8 atoms, 168 k-points, cell with vacuum): 65 to 95 s each on 4 vCPUs (Intel Xeon).", "r²SCAN single point, 6 runs: from 20 s (8 atoms, 1,008 k-points) to 2.1 min (24 atoms, 70 k-points, cell with vacuum) on 16 vCPUs, summing to 6.9 min.", "Together these used 4.7 vCPU-hours.", "These runs were for 5 cuts of its faces together."]}}